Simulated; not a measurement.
{"formula": "CoNiCuGe", "space_group": "F-43m", "property": "band gap", "method": {"name": "HSE06, without phonons or spin–orbit coupling", "program": "dft", "known_error": "In our tests HSE06 closed several narrow gaps, of up to 0.3 eV, and an optical one of 0.75 eV. A zero can also be false where the real crystal has a lower symmetry."}, "notes": ["The remaining notes are on the crystal's structure and ground state.", "r²SCAN puts the magnetic metals Cr, Fe and Co too low in energy beside many of their compounds, so one that has been made can seem unstable, most of all where that element is among its competing phases.", "r²SCAN can give a metal moments that are too large, or that the real one lacks, and can choose the wrong order."], "values": {"band_gap_eV": 0.0}, "structure": {"cell": {"a": 5.679}, "sites": [["Co", "4a", 0, 0, 0], ["Ni", "4b", 0.5, 0.5, 0.5], ["Cu", "4c", 0.25, 0.25, 0.25], ["Ge", "4d", 0.75, 0.75, 0.75]], "relaxed_in": "r²SCAN", "starting_structure": "a calculated one from the Open Quantum Materials Database"}, "ground_state": {"method": "r²SCAN", "program": "dft", "energy_above_hull_meV_per_atom": 50, "band_gap_eV": 0.0, "magnetic_order": "antiferromagnetic"}, "run_times": {"this_property": ["HSE06 single point with band energies (8 atoms, 245 k-points, bands at 11 k-points, spin-polarised): 73 s on 16 vCPUs (AMD EPYC).", "HSE06 single point (8 atoms, 245 k-points, spin-polarised): 48 s on 16 vCPUs (AMD EPYC).", "Together these used 32 vCPU-minutes."]}}